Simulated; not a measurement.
{"formula": "ScPuCl6", "space_group": "C2/m", "property": "effective masses", "method": {"name": "r²SCAN+rVV10 without spin–orbit coupling or phonons, as the bare bands' conductivity masses, averaged over each edge's carriers at 300 K", "program": "The DFT code and BoltzTraP2 26.3.1"}, "notes": ["A carrier's mass is the harmonic mean over directions.", "The distance to the next band is the least at one k-point, among the states within 0.1 eV of the edge.", "A density-of-states mass is that of one band with both spins which would hold as many carriers.", "The moments are held in their order, which a real crystal may have lost at 300 K. Another order, even of nearly the same energy, can halve or double a heavy mass.", "Values are capped at 50 mₑ. A heavier mass is only rough, and the interpolation's noise can make it far too light.", "In reality an actinide's 5f bands are much changed by spin–orbit coupling and by correlation, which are left out, so the figures for any edge that is made of them are only a rough guide.", "Coordinates of k are in the reciprocal axes of the conventional cell.", "The remaining notes are on the crystal's structure and ground state.", "A partly filled 5f shell has several states in r²SCAN, and a calculation can end in one that is up to 0.1 eV per atom above the lowest, with another gap and another ranking of the magnetic orders.", "r²SCAN puts the filled 5f levels of plutonium too high and the empty ones too low, so the real gap may be much wider than r²SCAN's, as it was by 1.5 to 2 eV in our tests of three dioxides.", "With spin–orbit coupling a gap in r²SCAN+rVV10 is usually too narrow, so it needn't be nearer the real one than the gap without.", "r²SCAN+rVV10 can choose the wrong magnetic order, or give one to a crystal that really has none."], "caution": "Some of these results are doubtful; see the notes after them.", "structure": {"cell": {"a": 6.57, "b": 10.75, "c": 6.414, "beta": 105.82}, "sites": [["Sc", "2a", 0, 0, 0], ["Pu", "2d", 0, 0.5, 0.5], ["Cl", "4i", 0.2517, 0, 0.7728], ["Cl", "8j", 0.2186, 0.1602, 0.24]], "relaxed_in": "r²SCAN+rVV10", "starting_structure": "a calculated one from the Alexandria database"}, "values": {"electron_mass_mₑ": 8.9, "electron_masses_by_direction_mₑ": {"along [10−1]": 3.3, "along [101]": "over 50", "along b": "over 50"}, "electron_mass_within_layers_mₑ": 6.2, "electron_density_of_states_mass_mₑ": 10, "effective_density_of_conduction_states_at_300_K_per_cm3": 8.1e+20, "conduction_bottom_at": "zone-boundary point k = (0, 0, 0.5)", "distance_to_the_next_conduction_band_of_its_spin_eV": 0.0, "distance_to_the_conduction_bottom_of_the_other_spin_eV": 0.99, "hole_mass_mₑ": "over 50", "hole_masses_by_direction_mₑ": {"at 12° from [101]": 35, "at 11° from [10−1]": "over 50", "along b": "over 50"}, "hole_mass_within_layers_mₑ": "over 50", "hole_density_of_states_mass_mₑ": 20, "effective_density_of_valence_states_at_300_K_per_cm3": 2.2e+21, "valence_top_at": "zone-boundary point k = (0.5, 0.5, −0.5)", "distance_to_the_next_valence_band_of_its_spin_eV": 0.13, "distance_to_the_valence_top_of_the_other_spin_eV": 2.14}, "ground_state": {"method": "r²SCAN+rVV10", "program": "dft", "energy_above_hull_meV_per_atom": 70, "magnetic_order": "ferromagnetic", "kind_of_order_is_decided_in_this_method": false}, "notes_on_the_results": {"notes": ["Electrons, whose edge lies at the zone-boundary point k = (0, 0, 0.5): 3.27 mₑ along [10−1], 63 along [101] and 71 along b, with a harmonic mean of 8.94. Within the layers the mass runs from 3.27 mₑ along [10−1] to 63 along [101], with a harmonic mean of 6.22, or 6.14 with the heavier counted as 50. Their density-of-states mass, that of one band with both spins which would hold as many carriers as all their valleys do, is 10.1 mₑ. At the edge's own wavevector, the next band of its spin lies 0.07 eV higher. Among the states within 0.1 eV of the edge, that vertical distance falls to zero. The other spin's edge lies about 0.99 eV higher.", "Holes, whose edge lies at the zone-boundary point k = (0.5, 0.5, −0.5): 35.1 mₑ at 12° from [101], 120 at 11° from [10−1] and 1500 along b, with a harmonic mean of 80. Within the layers the mass runs from 35.1 mₑ at 12° from [101] to 120 at 11° from [10−1], with a harmonic mean of 54, or 41.3 with the heavier counted as 50. Their density-of-states mass, that of one band with both spins which would hold as many carriers as all their valleys do, is 20.0 mₑ. At the edge's own wavevector, the next band of its spin lies 0.18 eV lower. Among the states within 0.1 eV of the edge, that vertical distance falls to about 0.13 eV. The other spin's edge lies about 2.14 eV lower.", "HSE06 puts the valence top at Γ, so the holes' masses may differ from these.", "The gap of these bands, 0.97 eV, is well under HSE06's, 3.54, so their edges may be other states than the real ones, or have other shapes.", "The remaining notes are on the crystal's structure and ground state.", "The ground state's moments on plutonium are the spins alone, without the orbital moments that spin–orbit coupling brings. The real moments on plutonium, and their order, may be quite different, or they may vanish.", "The magnetic order is undecided, since the lowest states are too close to rank with confidence.", "The gap depends on the order: in r²SCAN+rVV10 and on the same k-points, another state, with opposed spins and no net moment, has a gap that is 0.07 eV wider."], "on_the_method": {"known_error": "We have no test on magnets or on bands as narrow as its electrons' and holes', whose masses depend strongly on the functional, and whose real carriers often hop as small polarons."}}, "run_times": {"this_property": ["r²SCAN+rVV10 single point with band energies, 4 runs (8 atoms, 192 k-points, spin-polarised): from 53 s (bands at 298 k-points) to 2.3 min (bands at 75 k-points) on 16 vCPUs (Intel Xeon), summing to 5.1 min.", "BoltzTraP2, band interpolation and Boltzmann transport (8 atoms, 4 bands, 333 irreducible k-points): 5 s on 4 vCPUs (AMD EPYC).", "Together these used 81 vCPU-minutes."]}}